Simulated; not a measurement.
{"film": "amorphous SiO₂ of low density", "guest": "Al", "charge": "+1", "method": "Plane-wave PAW DFT in our DFT code, at Γ, in fixed periodic cells with one added atom of the guest. Many starts were proposed by a learned potential, and r²SCAN found every structure here, with a cutoff of 330 eV, coarse grids and a held total spin. Energies are single points at those structures, with a free spin and the program's search for lower electronic states, in r²SCAN, r²SCAN+rVV10 and PBEsol at 570 eV, and in HSE06 and DD-PBE0 at 510 eV. (The cutoffs are smooth, and the program's warnings quote their upper ends, 10% higher.) Another method may prefer another site, spin or path than r²SCAN's. DD-PBE0 is PBE0 with 1/ε∞ of exact exchange, here 0.51. A full shell with a wide gap was tested for a magnetic state only in r²SCAN. There is no spin–orbit coupling, and no thermal or zero-point term. A cell's highest filled and lowest empty Kohn–Sham levels are given where they lie at the guest, shifted for its images, which can put them outside the gap.", "cells": "The film is modelled by 5 periodic cells, with no surface, which were chosen from 12 for a low energy and a wide gap. Each was built from chosen groups, with no dangling bond, by Wooten, Winer and Weaire's bond switching on our own rough springs, at a chosen 1.8 g/cm³, so its chemistry is assumed, and a deposited film has more defects. The learned potential PET-MAD-S 1.6 then relaxed each, with or without a brief anneal, and kept whichever of 60 or more local disturbances lowered it, and r²SCAN+rVV10 relaxed it to zero stress. This record uses 2 of them.", "check_against_measurements": "This film and charge haven't been checked. In the method's main check, which it missed, singly charged ions' barriers in SiO₂ and As₂Se₃ were about a quarter too low. Six looser comparisons were from 56% too low to 31% too high, and four disputed or doubtful measurements were missed by factors of 2 to 9.", "known_errors": "Cells' barriers scatter by a median 21% of their mean. A missed chain leaves a barrier too high, and a missed site too low. Searched twice as hard from another seed, 11 barriers under 2.8 eV moved by a mean of 7% (37% at worst). Higher ones are usually too high: 11 moved by a mean of 12% (39% at worst), mostly downwards. The RPA, at r²SCAN's structures, differed from 113 full shells' barriers by a mean of 4%, and VASP's r²SCAN from 14 barriers by 1%. In cells four times as large, 9 barriers at charge +1 moved by a mean of 1.4%, and 3 other saddles weren't found again. Real films have rarer and deeper traps, and other defects, than a few small cells do.", "film_alone": {"atoms_in_a_cell": {"Si": 36, "O": 72}, "density_g_per_cm3": 1.97, "r²SCAN_permittivity_at_Γ_as_a_median_of_three_cells": {"static": 3.31, "optical": 1.98}, "gap_at_Γ_eV": {"r²SCAN": 6.48, "r²SCAN+rVV10": 6.36, "PBEsol": 5.73, "HSE06": 7.53, "DD-PBE0": 10.99}}, "definitions": "A cell's barrier is the highest top on the lowest chain of hops found that takes the guest from its lowest site to a site at least 10 Å away, and counts from the lowest site. The search, in r²SCAN, pulled the guest from the low sites in many directions, ran elastic bands between some of them, converged the saddles that mattered, and relaxed to both sides of each. The other methods were run only at the first site and r²SCAN's one or two highest tops, so they can miss their own highest. It's that atom's own barrier, with no field and no other defect. The charge is the whole cell's, and the barrier has no correction for its images. The film's strain energy is that of its atoms as they stand, with the guest taken away, over the untouched film. Its lasting change compares the last site with the first, each emptied and relaxed. Two of the film's atoms count as bonded up to 0.33 Å over their covalent radii's sum, unless both are Si, Ge, B or P and they share two or more N, O or C neighbours. A bond is listed as broken or made only if their distance also changes by over 0.5 Å, and a metal's contacts with metals, Si or Ge aren't listed.", "this_charge's_mean_energy_over_the_stablest_at_mid-gap_eV": {"r²SCAN": 0.0, "HSE06": 0.0}, "mean_barrier_eV": {"r²SCAN": 2.44, "r²SCAN+rVV10": 2.44, "PBEsol": 2.41, "HSE06": 2.52, "DD-PBE0": 2.61}, "methods_spread_percent_of_r²SCAN's": 8, "methods_agree_on_the_cells'_order": true, "rates": {"about": "log₁₀ of the rate a second of such a move, from each method's mean barrier, with an assumed prefactor of 10¹³ a second, no field, and the film and the charge unchanged. An error of 0.2 eV is 1.5 powers of ten at 400 °C.", "100 °C": {"r²SCAN": -20.0, "r²SCAN+rVV10": -20.0, "PBEsol": -19.5, "HSE06": -21.0, "DD-PBE0": -22.3, "r²SCAN's_slowest_and_fastest_cells": [-23.1, -16.8]}, "400 °C": {"r²SCAN": -5.3, "r²SCAN+rVV10": -5.3, "PBEsol": -5.0, "HSE06": -5.9, "DD-PBE0": -6.5, "r²SCAN's_slowest_and_fastest_cells": [-7.0, -3.5]}}, "by_cell": {"cell 1": {"search": "7 paths that a learned potential proposed, 300 pulls (44 of them drawing together atoms of the film that had lost a bond) and 17 bands met 101 sites and 17 converged saddles, in 11,066 force calls, of which the last 7,465 gained little or nothing.", "barrier_eV": {"r²SCAN": 2.67, "r²SCAN+rVV10": 2.66, "PBEsol": 2.81, "HSE06": 2.83, "DD-PBE0": 2.87}, "r²SCAN": {"lowest_site": {"film's_bonds_changed": {"broken": {"Si–O": 1}}, "neighbours_Å": "O 1.68, O 1.82, O 1.93, O 1.97, O 2.06", "guest's_Bader_charge_e": 2.6, "cell's_moment_μB": 0, "highest_filled_level": {"over_the_film's_valence_edge_eV": 0.0, "share_on_the_guest": 0.01}, "film's_strain_energy_eV": 9.69, "atoms_within_3.6_Å_of_the_guest_xyz": "O -0.52 -1.58 -0.23; O -0.85 1.40 -0.81; O 1.04 1.49 0.66; O 1.35 0.39 -1.39; O -0.53 0.27 1.98; Si 0.94 2.11 -1.03; Si 0.27 1.76 2.08; Si -0.98 -2.97 -0.91; Si -2.08 1.67 -1.89; Si -1.84 -0.35 2.87; Si 2.38 -0.24 -2.54; O -3.03 -0.36 1.79"}, "highest_top": {"distance_from_the_lowest_site_Å": 1.7, "film's_bonds_changed_since_then": "none", "neighbours_Å": "O 1.72, O 2.10", "guest's_Bader_charge_e": 1.64, "cell's_moment_μB": 0.0, "guest's_Hirshfeld_moment_μB": 0.63, "highest_filled_level": {"over_the_film's_valence_edge_eV": 1.6, "share_on_the_guest": 0.12}, "lowest_empty_level": {"over_the_film's_valence_edge_eV": 2.44, "share_on_the_guest": 0.58}, "film's_strain_energy_eV": 5.58, "atoms_within_3.6_Å_of_the_guest_xyz": "O -1.23 -0.61 -1.03; O -1.10 1.28 1.24; O 0.44 2.66 -0.23; O 0.90 1.60 -2.48; Si -0.42 2.83 1.16; Si -1.62 -1.94 -1.88; Si -2.55 0.77 1.94; Si 0.08 2.77 -1.79; O -2.35 -0.72 2.52"}, "hops": [{"top_eV": 2.67, "neighbours_at_the_top_Å": "O 1.72, O 2.10", "next_site_eV": 0.2, "neighbours_there_Å": "O 1.67, O 2.00, O 2.04, Si 2.42", "guest_moves_Å": 1.3, "film's_largest_move_Å": 1.1}, {"top_eV": 2.35, "neighbours_at_the_top_Å": "O 1.73, Si 2.91", "next_site_eV": 0.62, "neighbours_there_Å": "O 2.04, O 2.24", "guest_moves_Å": 4.5, "film's_largest_move_Å": 1.4, "lesser_sites_passed": 1}, {"top_eV": 1.27, "top_is": "the highest point of a pull or a band, as no saddle converged", "neighbours_at_the_top_Å": "none (the nearest is O at 2.72)", "next_site_eV": 0.84, "neighbours_there_Å": "O 2.04", "guest_moves_Å": 4.0, "film's_largest_move_Å": 0.5}, {"top_eV": 1.8, "neighbours_at_the_top_Å": "O 2.26, O 2.41", "next_site_eV": 0.87, "neighbours_there_Å": "O 2.21", "guest_moves_Å": 7.1, "film's_largest_move_Å": 0.2, "lesser_sites_passed": 1}], "film's_bonds_changed_at_the_end": {"made": {"Si–O": 1}}, "lasting_change_in_the_film_eV": 0.0}}, "cell 2": {"search": "4 paths that a learned potential proposed, 180 pulls and 27 bands met 83 sites and 9 converged saddles, in 7,174 force calls, of which the last 3,727 gained little or nothing.", "barrier_eV": {"r²SCAN": 2.21, "r²SCAN+rVV10": 2.22, "PBEsol": 2.0, "HSE06": 2.22, "DD-PBE0": 2.35}, "r²SCAN": {"lowest_site": {"film's_bonds_changed": {"broken": {"Si–O": 1}}, "neighbours_Å": "O 1.69, O 1.80, O 1.85, O 1.93, O 2.10", "guest's_Bader_charge_e": 2.6, "cell's_moment_μB": 0, "highest_filled_level": {"over_the_film's_valence_edge_eV": 1.01, "share_on_the_guest": 0.01}, "film's_strain_energy_eV": 9.82, "atoms_within_3.6_Å_of_the_guest_xyz": "O 0.52 1.29 0.95; O -0.76 -1.49 0.66; O -1.76 0.48 -0.33; O 0.59 0.47 -1.78; O 2.00 -0.63 -0.21; Si 2.23 0.21 -1.63; Si -2.69 -0.94 0.45; Si 0.25 1.84 2.42; Si -0.37 -3.05 0.29; Si -2.27 1.94 -0.89; Si -0.19 1.37 -2.97; O -1.39 2.12 -2.23; O -0.58 -3.06 -1.34; O -2.78 -0.25 1.92; O -0.69 0.78 3.24; O 1.18 -3.17 0.66; Si 3.31 -0.81 0.86"}, "highest_top": {"distance_from_the_lowest_site_Å": 0.4, "film's_bonds_changed_since_then": "none", "neighbours_Å": "O 1.70, O 1.82, O 1.98, O 1.99, Si 2.37", "guest's_Bader_charge_e": 2.53, "cell's_moment_μB": 0, "highest_filled_level": {"over_the_film's_valence_edge_eV": 0.82, "share_on_the_guest": 0.12}, "lowest_empty_level": {"over_the_film's_valence_edge_eV": 4.8, "share_on_the_guest": 0.07}, "film's_strain_energy_eV": 9.66, "atoms_within_3.6_Å_of_the_guest_xyz": "O 0.56 1.32 0.91; O -0.87 -1.49 0.57; O 1.86 -0.61 -0.27; O 0.50 0.47 -1.86; Si -2.33 0.07 0.41; Si 2.14 0.24 -1.68; Si 0.00 1.88 2.30; Si -0.63 -3.04 0.12; O -1.63 1.85 -2.19; Si -0.38 1.32 -3.02; O -1.03 0.83 3.04; Si 3.13 -0.82 0.85; O 0.93 -3.26 0.38; O -0.94 -2.99 -1.49; O 2.67 -0.18 2.24; O -3.06 -0.32 1.78; O -3.45 0.66 -0.60"}, "hops": [{"top_eV": 2.21, "neighbours_at_the_top_Å": "O 1.70, O 1.82, O 1.98, O 1.99, Si 2.37", "next_site_eV": 0.64, "neighbours_there_Å": "O 1.69, O 1.88, O 1.98, Si 2.42", "guest_moves_Å": 0.6, "film's_largest_move_Å": 1.2, "lesser_sites_passed": 1}, {"top_eV": 2.04, "neighbours_at_the_top_Å": "O 1.91, O 2.06, O 2.08", "next_site_eV": 0.74, "neighbours_there_Å": "O 2.11, O 2.27", "guest_moves_Å": 6.0, "film's_largest_move_Å": 1.2, "lesser_sites_passed": 5}, {"top_eV": 1.01, "neighbours_at_the_top_Å": "O 1.98", "next_site_eV": 0.73, "neighbours_there_Å": "O 2.02, O 2.34", "guest_moves_Å": 7.8, "film's_largest_move_Å": 0.5, "lesser_sites_passed": 2}], "film's_bonds_changed_at_the_end": {"made": {"Si–O": 1}}, "lasting_change_in_the_film_eV": 0.0}}}, "doubts": ["Some of these results are doubtful; see the notes after them."], "notes_on_the_results": {"doubts": ["At the highest top in cell 1, the state in r²SCAN, r²SCAN+rVV10, PBEsol, HSE06 and DD-PBE0 has opposite spins on different atoms, but the structure was found without spin.", "In cell 1 the single points put the barrier far from the search's own, so an electronic state probably differs."]}, "run_times": ["further relaxations at one charge, in r²SCAN at the searches' cutoff, in our DFT code, 2 runs (109 atoms): 1,057 to 1,425 s each on 8 vCPUs (AMD EPYC).", "a stretch of the search for hops, in r²SCAN at the searches' cutoff, in our DFT code, 8 runs (109 atoms): 1,897 to 7,663 s each on 8 vCPUs (AMD EPYC, Intel Xeon).", "searches for saddles and their ends with a learned potential, and not DFT, 4 runs (109 atoms): 476 to 624 s each on one shared H100.", "saddles from proposed paths, in r²SCAN at the searches' cutoff, in our DFT code, 2 runs (109 atoms): 1,657 to 1,662 s each on 8 vCPUs (AMD EPYC).", "bands that could complete a lower chain, in r²SCAN at the searches' cutoff, in our DFT code, 2 runs (109 atoms): 40 to 95 s each on one H100.", "single points in r²SCAN, with the search for lower states, in our DFT code, 5 runs (108 to 109 atoms): 225 to 1,569 s each on 8 vCPUs (AMD EPYC).", "single points in r²SCAN, then r²SCAN+rVV10, then PBEsol, with the search for lower states, in our DFT code, 5 runs (109 atoms): 90 to 457 s each on 8 vCPUs (AMD EPYC).", "single points in HSE06, then DD-PBE0, with the search for lower states, in our DFT code, 5 runs (109 atoms): 13 to 24 s each on one H200.", "relaxations of the film with the guest taken out, in r²SCAN at the searches' cutoff, in our DFT code, 2 runs (108 atoms): 264 to 322 s each on 4 vCPUs (AMD EPYC, Intel Xeon)."]}